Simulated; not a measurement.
{"formula": "Y5Si2Bi2", "space_group": "Cmce", "property": "plasma frequency and Fermi velocity", "method": {"name": "r²SCAN+rVV10", "program": "The DFT code and BoltzTraP2 26.3.1", "known_error": "In our tests on 28 metals, its plasma frequencies missed the measured ones by 13% in the median and were mostly too high, most of all in the magnets Fe and FeSn, at 1.7 and 2.6 times the measured."}, "notes": ["BoltzTraP2 interpolated the bands from 620 irreducible k-points. The sums over the Fermi surface are at 300 K, without spin–orbit coupling. The plasma frequency is Drude's, unscreened. All electrons are taken to have one mean free path λ, which isn't calculated. Correlations that make electrons heavier are left out."], "structure": {"cell": {"a": 15.259, "b": 7.919, "c": 7.933}, "sites": [["Y", "4a", 0, 0, 0], ["Y", "16g", 0.1231, 0.1633, 0.3367], ["Si", "8f", 0, 0.1371, 0.6357], ["Bi", "8d", 0.2062, 0, 0]], "relaxed_in": "r²SCAN+rVV10", "starting_structure": "a calculated one from the Alexandria database"}, "values": {"plasma_frequency_eV": 1.86, "rms_fermi_velocity_1e5_m_per_s": 2.5, "resistivity_times_mean_free_path_1e-16_ohm_m2": 38.7, "lowest_plasma_frequency_eV": 1.2, "highest_plasma_frequency_eV": 2.17, "resistivity_times_mean_free_path_along_best_axis_1e-16_ohm_m2": 31.4, "resistivity_times_mean_free_path_along_worst_axis_1e-16_ohm_m2": 71.7}, "ground_state": {"method": "r²SCAN+rVV10", "program": "dft", "energy_above_hull_meV_per_atom": 0, "magnetic_order": "none"}, "notes_on_the_results": {"notes": ["The plasma frequency is 2.17 eV along b, 2.06 along c and 1.20 along a, with a root mean square of 1.86. On their own k-mesh, these sums have 0.56 states per eV and atom at the Fermi level.", "The resistivity times λ is 31.4 × 10⁻¹⁶ Ω m² along b, 31.5 along c and 71.7 along a, with a harmonic mean of 38.7."]}, "run_times": {"this_property": ["r²SCAN+rVV10 single point with band energies, 7 runs (18 atoms, 90 k-points): from 16 s (bands at 36 k-points) to 79 s (bands at 320 k-points) on 16 vCPUs (AMD EPYC), summing to 5.7 min.", "BoltzTraP2, band interpolation and Boltzmann transport, 4 runs (18 atoms, 8 bands): from 2 s (36 irreducible k-points) to 5 s (620 irreducible k-points) on 4 vCPUs (AMD EPYC), summing to 11 s.", "Together these used 92 vCPU-minutes."]}}